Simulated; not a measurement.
{"formula": "HfRh3B", "space_group": "Pm-3m", "property": "orbital make-up of the electronic states", "method": {"name": "r²SCAN, with Löwdin's projections of the states", "program": "our DFT code", "known_error": "In our tests on 61 crystals, our DFT code and VASP agreed within 0.05 eV on a centre and 1 point on a share nine times in ten, but another choice of orbitals often changes a share by 10 to 60% of itself, and typically moves a centre by 0.1 eV, or by 0.3 for an early metal's d and 0.7 for a metal's p."}, "notes": ["Our DFT code projects the states on free atoms' orbitals, made orthogonal by Löwdin's method, and our own script averages over energy, so counts and shares are approximate.", "A shell's centre is the mean energy of the middle 80% of its filled states, over all its element's atoms, and its marks are the means around their 10% and 90% points. Its count includes its share of the bonds, so a formally empty shell has one too.", "Energies are from the Fermi level, and states are counted down to −12 eV, or −17 for Hf 5d and B 2p. A shell may have gaps between its marks, so its centre is a mean and needn't be a level. Weight in a distant band can pull a mark far out, and the centre too.", "Densities of states are of both spins, and are converged to about 5%, except beside narrow peaks and in dips. Those at the Fermi level are averaged over about 0.1 eV, so beside a steep edge they take in its tail.", "The rest of the states lies in shells that aren't named, such as most elements' outer s, or in no orbital, as between the atoms. Most metals' empty p shells aren't projected on, so their neighbours' counts and shares take in part of that weight.", "These states are calculated without spin–orbit coupling, which would split Hf 5d."], "caution": "The crystal's structure or ground state is in some doubt; see the notes after the results.", "structure": {"cell": {"a": 4.096}, "sites": [["Hf", "1a", 0, 0, 0], ["Rh", "3c", 0, 0.5, 0.5], ["B", "1b", 0.5, 0.5, 0.5]], "relaxed_in": "r²SCAN", "starting_structure": "a calculated one from the Materials Project"}, "values": {"filled_shells": {"Hf 5d": {"electrons_per_atom": 2.6, "centre_eV": -3.46, "lower_mark_eV": -5.6, "upper_mark_eV": -1.8}, "Rh 4d": {"electrons_per_atom": 8.3, "centre_eV": -3.32, "lower_mark_eV": -5.8, "upper_mark_eV": -1.2}, "B 2p": {"electrons_per_atom": 2.4, "centre_eV": -5.27, "lower_mark_eV": -7.1, "upper_mark_eV": -2.3}}, "states_at_the_fermi_level_per_eV_per_atom": 0.022, "mean_states_per_eV_per_atom_in_ranges_from_the_fermi_level": {"−1.5 to 0 eV": 0.43, "−0.3 to 0 eV": 0.24, "0 to 0.3 eV": 0.011, "0 to 1.5 eV": 0.49}, "shares_at_the_fermi_level_percent": {"Rh 4d": 91, "B 2p": 1, "Hf 5d": 1, "the rest": 7}, "states_at_the_fermi_level_per_eV_per_atom_of_its_element": {"Hf 5d": 0.001, "Rh 4d": 0.033, "B 2p": 0.001}}, "ground_state": {"method": "r²SCAN", "program": "our DFT code", "energy_above_hull_meV_per_atom": 43, "magnetic_order": "none"}, "notes_on_the_results": {"notes": ["Within 1.5 eV of the Fermi level the density of states, per eV and atom and averaged over about 0.1 eV, is highest (1.79) at +1.00 eV. It stays above half of that from +0.93 to +1.18 eV. Within 1.5 eV of the Fermi level it is lowest (0.009) at +0.10 eV.", "The remaining notes are on the crystal's structure and ground state.", "The ground state's bands, in r²SCAN, touch or overlap only slightly, and that functional can close a real gap."]}, "run_times": {"this_property": ["Our DFT code, r²SCAN single point with density of states (5 atoms, 9×9×9 k-mesh, 16×16×16 k-mesh for the density of states): 15 s on 4 vCPUs (Intel Xeon)."]}}